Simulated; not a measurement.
{"formula": "Ag2Mn3S6", "space_group": "C2/m", "property": "relaxed structure and formation energy", "method": {"name": "r²SCAN", "program": "dft", "known_error": "On magnetic metals in our tests, it missed measured formation enthalpies by 0.08 eV per atom and volumes by 2% on average. Its competing phases and elements may have used one too. Put on one zero, their energies agreed within 0.13 meV per atom in nine of ten, but about one magnetic run in fifty ended in another state."}, "notes": ["DFT took every step of the relaxation. No distortion of lower symmetry was looked for, except any that an order of spins or orbitals brings, so the crystal may be unstable against one.", "The hull is built from a list of measured and predicted phases of these elements, in the same method. Most of those were relaxed by a learned potential and then loosely by DFT, which in a few left the potential's cell as it was.", "In our tests the cohesive energies of 22 transition metals missed by 0.4 eV per atom on average, and a compound carries its elements' errors in proportion.", "The states at the Fermi level are averaged over about 0.1 eV.", "A label such as Mn1 counts that element's sites, in the structure's order.", "The formation energy is relative to fcc Ag, antiferromagnetic δ-Mn (lower in r²SCAN than its usual form) and orthorhombic S₈.", "Our list of phases has no other structure of this formula, so none was compared.", "Without a U, r²SCAN can turn an insulating sulfide or selenide with moments into a metal, as r²SCAN did GaV₄S₈ in our tests, though most such metals had no gap in HSE06 either.", "r²SCAN can give a metal moments that are too large, or that the real one lacks, and can choose the wrong order."], "values": {"formation_energy_eV_per_atom": -0.656, "energy_above_hull_meV_per_atom": 14, "cohesive_energy_eV_per_atom": 3.67, "band_gap_eV": 0.0, "states_at_fermi_level_per_eV_per_atom": 0.15, "unenhanced_sommerfeld_coefficient_mJ_per_K2_per_mol_of_atoms": 0.36, "density_g_per_cm3": 4.6, "volume_Å3_per_atom": 18.8, "magnetic_order": "ferromagnetic", "kind_of_order_is_decided_in_this_method": true, "net_moment_μB_per_formula_unit": 11.0, "dimensions_of_bonding": 3, "is_polar": false, "nearest_neighbours_Å": {"Mn–S": 2.38, "Ag–S": 2.52}, "neighbours": {"Ag": "6 S (2 at 2.52, 2 at 2.86 and 2 at 2.87 Å, the nearest two 179° apart) [AgS₆ octahedron, uneven bonds, angles 74 to 106°]", "Mn1": "6 S (4 at 2.40 and 2 at 2.41 Å) [MnS₆ octahedron]", "Mn2": "6 S (2 at 2.38, 2 at 2.39 and 2 at 2.60 Å) [MnS₆ octahedron, angles 85 to 95°]", "S1": "3 Mn (2 at 2.39 and 1 at 2.41 Å) and 2 Ag at 2.87 Å", "S2": "3 Mn (1 at 2.38, 1 at 2.40 and 1 at 2.60 Å) and 2 Ag at 2.52 and 2.86 Å"}, "shortest_distances_of_other_pairs_Å": {"Ag–Ag": 3.44, "Mn–Mn": 3.45, "Ag–Mn": 3.73}, "lowest_mixture_of_other_formulas": [{"formula": "AgMn2S4", "space_group": "Fd-3m", "share_of_atoms": 0.849, "formation_energy_eV_per_atom": -0.697, "structure_is_by_analogy": true}, {"formula": "Ag2S", "space_group": "Cmcm", "share_of_atoms": 0.091, "formation_energy_eV_per_atom": -0.125, "structure_is_from": "the Materials Project"}, {"formula": "MnS", "space_group": "F-43m", "share_of_atoms": 0.061, "formation_energy_eV_per_atom": -1.12, "structure_is_from": "the Materials Project"}], "energy_above_that_mixture_meV_per_atom": 14}, "structure": {"cell": {"a": 6.22, "b": 10.388, "c": 6.614, "beta": 104.54}, "sites": [["Ag", "4g", 0, 0.1653, 0], ["Mn", "2c", 0, 0, 0.5], ["Mn", "4h", 0, 0.3322, 0.5], ["S", "4i", 0.2775, 0, 0.3038], ["S", "8j", 0.2048, 0.1673, 0.7162]], "relaxed_in": "r²SCAN", "before_relaxation": {"source": "a calculated one from the Alexandria database", "space_group": "C2/m", "cell": {"a": 6.188, "b": 10.306, "c": 6.746, "beta": 101.48}, "sites": [["Ag", "4g", 0, 0.161, 0], ["Mn", "2c", 0, 0, 0.5], ["Mn", "4h", 0, 0.3334, 0.5], ["S", "4i", 0.2872, 0, 0.3102], ["S", "8j", 0.1931, 0.168, 0.7081]]}}, "notes_on_the_results": {"notes": ["Through its 6 S, Ag shares edges with 3 Ag and 6 Mn, and corners with 6 Mn. Through its 6 S, each Mn shares edges with 4 Ag and 6 Mn, and corners with 4 Ag.", "The MnS in the mixture lies 45 meV per atom below its usual form, which is in space group Fm-3m (COD 9008675).", "It has no gap, as the valence and conduction bands overlap, by at least 0.63 eV."]}, "run_times": {"relaxation_and_ground_state": ["The learned potential PET-OMat, first guess at the structure, which DFT may not use (11 atoms): 10 s on 4 vCPUs (AMD EPYC).", "r²SCAN single point, 2 runs (11 atoms, spin-polarised): 10 s (48 k-points) and 19 s (45 k-points) on 4 vCPUs (AMD EPYC).", "r²SCAN single point, 44 runs (spin-polarised): from 9 s (11 atoms, 245 k-points, light settings) to 2.3 min (44 atoms, 128 k-points) on 16 vCPUs (AMD EPYC), summing to 20 min.", "r²SCAN relaxation, 12 runs (spin-polarised): from 17 s (11 atoms, 84 k-points, 6 steps) to 4.3 min (44 atoms, 128 k-points, 7 steps) on 16 vCPUs (AMD EPYC), summing to 16 min.", "r²SCAN single point with band energies, 5 runs (11 atoms, 8×8×8 k-mesh, spin-polarised): from 21 s (bands at 30 k-points) to 37 s (bands at 366 k-points) on 16 vCPUs (AMD EPYC), summing to 2.3 min.", "Together these used 10 vCPU-hours."]}}